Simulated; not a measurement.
{"formula": "YPt6Sn", "space_group": "P4/mmm", "property": "Mössbauer parameters", "of": {"nucleus": "119Sn"}, "method": {"name": "r²SCAN", "program": "dft", "known_error": "In our tests its isomer shifts missed 27 measured ones by 0.12 mm/s on average, and its splittings were typically a quarter off, and too large for tin(II)."}, "notes": ["The parameters are for atoms at rest. Velocities are for the γ ray of 23.87 keV. The splitting has the sign of eQVzz, for the excited level's tabulated quadrupole moment Q of −132 mb (Stone, IAEA, INDC(NDS)-0833, 2021).", "The isomer shift is against CaSnO₃ or SnO₂, from the density at the nucleus by a straight line that is fitted to the measured shifts of 27 sites. How well it ranks similar crystals hasn't been tested.", "Spin–orbit coupling is left out, which can move the gradients at and beside Pt and Sn. In our tests it moved some heavy elements' by next to nothing, and Bi's in Bi₂Se₃ by over half."], "values": {"sites": {"Sn": {"isomer_shift_mm_per_s": 1.44, "quadrupole_splitting_mm_per_s": 0.07, "Vzz_1e21_V_per_m2": -0.85, "asymmetry": 0, "Vzz_axis": "along c"}}}, "structure": {"cell": {"a": 4.069, "c": 8.093}, "sites": [["Y", "1a", 0, 0, 0], ["Pt", "1c", 0.5, 0.5, 0], ["Pt", "1d", 0.5, 0.5, 0.5], ["Pt", "4i", 0, 0.5, 0.2561], ["Sn", "1b", 0, 0, 0.5]], "relaxed_in": "r²SCAN", "starting_structure": "a calculated one from the Alexandria database"}, "ground_state": {"method": "r²SCAN", "program": "dft", "energy_above_hull_meV_per_atom": 1, "magnetic_order": "none"}, "notes_on_the_results": {"notes": ["By Löwdin's projections, Sn's valence shell holds 1.44 s and 2.57 p electrons, of which the p orbital along the axis of Vzz holds 0.86 electrons, and the two across it 0.85 each on average. These counts move charge from anions to cations, so they compare only between sites with like neighbours, and to about 0.03 electron. In our tests an imbalance of under 0.2 electron followed the gradient poorly. In a few test crystals an s electron was worth about +3.6 mm/s of shift, and a p electron −0.4."]}, "run_times": {"this_property": ["r²SCAN single point with electric field gradients (8 atoms, 2,744 k-points): 13 s on 16 vCPUs (AMD EPYC).", "r²SCAN single point with electric field gradients (8 atoms, 1,352 k-points): 28 s on 4 vCPUs (AMD EPYC).", "r²SCAN single point (8 atoms, 648 k-points): 25 s on 4 vCPUs (AMD EPYC).", "Together these used 7.0 vCPU-minutes."]}}